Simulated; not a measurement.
{"formula": "Ba3GdRe2O9", "space_group": "P6_3/mmc", "property": "relaxed structure and formation energy", "method": {"name": "r²SCAN", "program": "dft", "known_error": "On oxides and halides in our tests, it missed measured formation enthalpies by 0.07 eV per atom and volumes by 1% on average. Its competing phases and elements may have used any of our builds. Put on one zero, their energies agreed within 0.13 meV per atom in nine of ten, but about one magnetic run in fifty ended in another state."}, "notes": ["A learned potential took the relaxation's first steps, and DFT finished it. No distortion of lower symmetry was looked for, except any that an order of spins or orbitals brings, so the crystal may be unstable against one.", "The values with spin–orbit coupling rest on a further run, with no atom moved and the spins started along c. All the others leave it out.", "The hull is built from a list of measured and predicted phases of these elements, in the same method. Most of those were relaxed by a learned potential and then loosely by DFT, which in a few left the potential's cell as it was.", "In our tests the cohesive energies of 22 transition metals missed by 0.4 eV per atom on average, and a compound carries its elements' errors in proportion.", "The states at the Fermi level are averaged over about 0.1 eV.", "A label such as Ba1 counts that element's sites, in the structure's order.", "The formation energy is relative to bcc Ba, ferromagnetic hcp Gd, hcp Re and O₂ molecules.", "Our list of phases has no other structure of this formula, so none was compared.", "Without a U, r²SCAN can turn an insulating oxide or halide with moments into a metal.", "The magnetic orders were compared without spin–orbit coupling, which is strong on Re, and can change which is lowest.", "r²SCAN can give a metal moments that are too large, or that the real one lacks, and can choose the wrong order."], "caution": "Some of these results are doubtful; see the notes after them.", "values": {"formation_energy_eV_per_atom": -2.691, "energy_above_hull_meV_per_atom": 10, "cohesive_energy_eV_per_atom": 6.08, "band_gap_eV": 0.0, "states_at_fermi_level_per_eV_per_atom": 0.34, "unenhanced_sommerfeld_coefficient_mJ_per_K2_per_mol_of_atoms": 0.79, "density_g_per_cm3": 8.07, "volume_Å3_per_atom": 14.9, "magnetic_order": "antiferromagnetic", "kind_of_order_is_decided_in_this_method": true, "net_moment_μB_per_formula_unit": 0.0, "formation_energy_with_spin_orbit_eV_per_atom": -2.685, "band_gap_with_spin_orbit_eV": 0.0, "states_at_fermi_level_with_spin_orbit_per_eV_per_atom": 0.32, "dimensions_of_bonding": 3, "is_polar": false, "nearest_neighbours_Å": {"Re–O": 1.94, "Gd–O": 2.26, "Ba–O": 2.79}, "neighbours": {"Ba1": "12 O (6 at 2.93 and 6 at 2.99 Å) [BaO₁₂ anticuboctahedron]", "Ba2": "12 O (3 at 2.79, 6 at 2.99 and 3 at 3.23 Å) [BaO₁₂ cuboctahedron]", "Gd": "6 O at 2.26 Å [GdO₆ octahedron]", "Re": "6 O (3 at 1.94 and 3 at 2.07 Å) and 1 Re at 2.45 Å [ReO₆ octahedron]", "O1": "2 Re at 2.07 Å (73° apart) and 4 Ba (2 at 2.79 and 2 at 2.99 Å)", "O2": "1 Re at 1.94 Å, 1 Gd at 2.26 Å and 4 Ba (1 at 2.93, 2 at 2.99 and 1 at 3.23 Å)"}, "shortest_distances_of_other_pairs_Å": {"Ba–Re": 3.57, "Ba–Gd": 3.62}, "lowest_mixture_of_other_formulas": [{"formula": "Ba2GdReO6", "space_group": "Fm-3m", "share_of_atoms": 0.667, "formation_energy_eV_per_atom": -2.874, "structure_is_from": "the Materials Project"}, {"formula": "BaReO3", "space_group": "C2/m", "share_of_atoms": 0.333, "formation_energy_eV_per_atom": -2.357, "structure_is_from": "our own calculations"}], "energy_above_that_mixture_meV_per_atom": 10}, "structure": {"cell": {"a": 5.974, "c": 14.462}, "sites": [["Ba", "2b", 0, 0, 0.25], ["Ba", "4f", "1/3", "2/3", 0.1017], ["Gd", "2a", 0, 0, 0], ["Re", "4f", "1/3", "2/3", 0.6652], ["O", "6h", 0.5054, 0.0108, 0.25], ["O", "12k", 0.1767, 0.3534, 0.5915]], "relaxed_in": "r²SCAN", "before_relaxation": {"source": "a guess, made by putting other elements into another crystal's structure, and relaxing or resizing it with learned potentials", "space_group": "P6_3/mmc", "cell": {"a": 5.978, "c": 14.504}, "sites": [["Ba", "2b", 0, 0, 0.25], ["Ba", "4f", "1/3", "2/3", 0.1035], ["Gd", "2a", 0, 0, 0], ["Re", "4f", "1/3", "2/3", 0.6655], ["O", "6h", 0.5036, 0.0072, 0.25], ["O", "12k", 0.1759, 0.3518, 0.5915]]}}, "notes_on_the_results": {"notes": ["Through its 12 O, Ba1 shares faces with 6 Ba, 2 Gd and 6 Re, and corners with 12 Ba. Through its 12 O, Ba2 shares faces with 7 Ba, 3 Gd and 4 Re, and corners with 9 Ba and 3 Re. Through its 6 O, Gd shares faces with 8 Ba, and corners with 6 Re. Through its 6 O, Re shares faces with 7 Ba and 1 Re, and corners with 3 Ba and 3 Gd.", "The relaxed crystal is itself among the listed phases, one built by analogy with a form of Ba₃GdRu₂O₉.", "The Re ions lie on a symmetry axis and, by a rough count from the net moment, may have their d level partly filled, and no run started from a Jahn–Teller distortion that alternates from ion to ion. So r²SCAN could have missed a gap that needs such a distortion, or an order of the orbitals or charges.", "Its Fermi level lies about 0.2 eV below a gap of about 0.6 eV, with 2 holes between them for every 30 atoms."]}, "run_times": {"relaxation_and_ground_state": ["The learned potential PET-OMat, first guess at the structure, which DFT may not use (30 atoms): 15 s on 4 vCPUs (Intel Xeon).", "r²SCAN single point, 6 runs (30 atoms, spin-polarised): from 51 s to 78 s (both of those: 50 k-points, light settings) on 4 vCPUs (Intel Xeon), summing to 6.2 min.", "r²SCAN single point, 20 runs (spin-polarised): from 7 s (30 atoms, 50 k-points, light settings) to 3.9 min (60 atoms, 200 k-points) on 16 vCPUs, summing to 18 min.", "r²SCAN relaxation, 5 runs (spin-polarised): from 46 s (30 atoms, 147 k-points, 5 steps) to 97 s (60 atoms, 48 k-points, 7 steps) on 16 vCPUs (Intel Xeon), summing to 5.8 min.", "r²SCAN single point with band energies (30 atoms, 400 k-points, bands at 99 k-points, spin-polarised): 2.2 min on 16 vCPUs (Intel Xeon).", "r²SCAN single point with density of states (30 atoms, 50 k-points, 400-point k-mesh for the density of states, spin-polarised): 58 s on 16 vCPUs (Intel Xeon).", "r²SCAN+SOC single point with density of states (30 atoms, 50 k-points, 400-point k-mesh for the density of states): 2.4 min on 16 vCPUs (Intel Xeon).", "Together these used 8.3 vCPU-hours."]}}